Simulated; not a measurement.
{"formula": "Y4Te3S4", "space_group": "C2/m", "property": "Seebeck coefficient against doping and temperature", "of": {"carriers": "electrons"}, "method": {"name": "Boltzmann equation at a constant relaxation time, on r²SCAN's bands with spin–orbit coupling and without rVV10", "program": "The DFT code and BoltzTraP2 26.3.1", "known_error": "In our only tests with gaps over 1 eV in r²SCAN, on three oxides and TiCoSb, whose gaps reach 2.2 eV, it fell short of all 14 measured coefficients, typically by a third."}, "notes": ["BoltzTraP2 interpolated the bands from 567 k-points that symmetry leaves distinct, and misses further points near the edges by about 1 meV.", "Each mass is that of one parabolic band with as many electrons and the same conductivity or Seebeck coefficient.", "While one sign of carrier conducts, the coefficient depends on how the relaxation time changes with energy, and not on its length. The second set of values has scattering in proportion to the density of states, which in doped crystals missed measurements by more, nearly always falling short, and sometimes had the wrong sign.", "The highest power factor is sought among the dopings of 10¹⁷ to 10²¹ per cm³ that give the coefficient the carriers' own sign, and leave the Fermi level within 0.5 eV of the gap.", "Doping only moves the Fermi level in the static crystal's bands, which is crude at 10²¹ per cm³. Phonon drag and polarons are left out, and whether the crystal can be so doped or so heated isn't calculated.", "The remaining notes are on the crystal's structure and ground state.", "The gap in r²SCAN+rVV10 is typically 20 to 30% too narrow, by our tests."], "caution": "Some of these results are doubtful; see the notes after them.", "values": {"net_doping_per_cm3": [1e+18, 1e+19, 1e+20, 1e+21], "seebeck_coefficient_microvolt_per_K": {"300 K": [-557, -365, -208, -63], "600 K": [-678, -480, -287, -94], "900 K": [-712, -513, -315, -112]}, "seebeck_coefficient_with_scattering_by_density_of_states_microvolt_per_K": {"300 K": [-434, -242, -87, -85], "600 K": [-592, -396, -220, -108], "900 K": [-674, -476, -286, -120]}, "seebeck_coefficient_by_axis_microvolt_per_K": {"best conducting": {"300 K": [-563, -371, -214, -64], "600 K": [-682, -484, -290, -95], "900 K": [-713, -515, -317, -112]}, "second": {"300 K": [-489, -294, -126, 12], "600 K": [-587, -389, -197, -19], "900 K": [-632, -435, -239, -189]}, "third": {"300 K": [-503, -310, -144, -6], "600 K": [-608, -411, -220, -73], "900 K": [-689, -496, -304, -61]}}, "conductivity_over_relaxation_time_1e18_per_ohm_m_s": {"300 K": [0.067, 0.66, 6.3, 56], "600 K": [0.059, 0.59, 5.8, 52], "900 K": [0.054, 0.54, 5.4, 49]}, "conductivity_over_relaxation_time_by_axis_1e18_per_ohm_m_s": {"best conducting": {"300 K": [0.18, 1.8, 18, 160], "600 K": [0.17, 1.7, 17, 150], "900 K": [0.16, 1.6, 16, 140]}, "second": {"300 K": [0.01, 0.098, 0.71, 1.7], "600 K": [0.0045, 0.044, 0.38, 1.4], "900 K": [0.0028, 0.027, 0.25, 1.7]}, "third": {"300 K": [0.0064, 0.062, 0.48, 1.5], "600 K": [0.0033, 0.032, 0.29, 1.4], "900 K": [0.0024, 0.024, 0.22, 1.3]}}, "undoped_seebeck_coefficient_microvolt_per_K": {"900 K": -692}, "undoped_seebeck_coefficient_with_scattering_by_density_of_states_microvolt_per_K": {"900 K": -848}, "undoped_seebeck_coefficient_by_axis_microvolt_per_K": {"best conducting": {"900 K": -895}, "second": {"900 K": 790}, "third": {"900 K": 444}}, "undoped_conductivity_over_relaxation_time_1e18_per_ohm_m_s": {"900 K": 0.0011}, "undoped_conductivity_over_relaxation_time_by_axis_1e18_per_ohm_m_s": {"best conducting": {"900 K": 0.0028}, "second": {"900 K": 0.00027}, "third": {"900 K": 0.00014}}, "undoped_carriers_of_each_sign_per_cm3": {"900 K": 1.6e+16}, "fermi_level_above_the_conduction_band_bottom_eV": {"300 K": [-0.09, -0.03, 0.05, 0.17], "600 K": [-0.26, -0.14, -0.01, 0.17], "900 K": [-0.45, -0.27, -0.08, 0.16]}, "conductivity_mass_in_electron_masses": {"300 K": [0.42, 0.42, 0.44, 0.51], "600 K": [0.48, 0.48, 0.49, 0.54], "900 K": [0.52, 0.52, 0.52, 0.57]}, "seebeck_mass_in_electron_masses": {"300 K": [1.6, 1.7, 2.2, 2.1], "600 K": [2.1, 2.1, 2.1, 1.7], "900 K": [1.8, 1.8, 1.8, 1.4]}, "highest_power_factor_over_relaxation_time_1e10_W_per_m_K2_s": {"300 K": 40, "600 K": 67, "900 K": 80}, "doping_at_that_power_factor_per_cm3": {"300 K": 4e+20, "600 K": 4e+20, "900 K": 4e+20}, "seebeck_coefficient_at_that_power_factor_microvolt_per_K": {"300 K": -132, "600 K": -174, "900 K": -186}, "gap_of_these_bands_eV": 1.61}, "structure": {"cell": {"a": 6.714, "b": 13.805, "c": 6.7, "beta": 103.14}, "sites": [["Y", "8j", 0.2397, 0.3392, 0.7442], ["Te", "2a", 0, 0, 0], ["Te", "4i", 0.3674, 0, 0.6345], ["S", "4g", 0, 0.2826, 0], ["S", "4h", 0, 0.2115, 0.5]], "relaxed_in": "r²SCAN+rVV10", "starting_structure": "a calculated one, made by putting other elements into a structure from the Materials Project or the Crystallography Open Database and relaxing it with the learned potential PET-OMat"}, "ground_state": {"method": "r²SCAN+rVV10", "program": "dft", "energy_above_hull_meV_per_atom": 0, "magnetic_order": "none"}, "notes_on_the_results": {"notes": ["The bands have a gap of 1.61 eV, against a gap of 1.67 eV without spin–orbit coupling.", "Within 0.3 eV of their bottom, the conduction bands have minima at the zone-boundary point k = (0, 0, 0.5) (one valley) and at the zone-boundary point k = (0.5, 0.5, 0) (one valley, 0.09 eV higher). Here k is in the reciprocal axes of the conventional cell. Valleys with a barrier of under 15 meV between them count as one.", "The undoped values hang on the gap, and the coefficient above all on the assumption that electrons and holes have the same relaxation time. At 900 K they hold only for a perfect crystal, since a real one's defects can outnumber so few carriers. At 900 K the coefficient can be tens of μV/K off, since the sums count no state over 18 kT from the Fermi level. At 300 and 600 K the gap is too wide for the sums to give them.", "The values without an axis are for grains of all orientations side by side. In so low a symmetry the axes are the conductivity's principal ones, which are found anew at each doping and temperature. It can conduct under 5% as well along the second and along the third as it does at best, so the coefficient there is of little use."]}, "run_times": {"this_property": ["r²SCAN single point, 2 runs (11 atoms): 6 s (36 k-points) and 21 s (135 k-points) on 4 vCPUs (AMD EPYC).", "r²SCAN single point with band energies (11 atoms, 36 k-points, bands at 80 k-points): 9 s on 16 vCPUs (AMD EPYC).", "r²SCAN single point with band energies (11 atoms, 36 k-points, bands at 36 k-points): 12 s on 4 vCPUs (AMD EPYC).", "r²SCAN+SOC single point with band energies, 4 runs (11 atoms, 36 k-points): from 19 s (bands at 36 k-points) to 1.9 min (bands at 267 k-points) on 16 vCPUs (Intel Xeon), summing to 4.2 min.", "BoltzTraP2, band interpolation and Boltzmann transport (11 atoms, 9 bands, 567 irreducible k-points): 20 s on 4 vCPUs (AMD EPYC).", "BoltzTraP2, band interpolation and search for valleys (11 atoms, 9 bands, 567 irreducible k-points): 16 s on 4 vCPUs (AMD EPYC).", "Together these used 75 vCPU-minutes."]}}